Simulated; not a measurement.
{"formula": "Ba2FeScO5", "space_group": "P2_1/m", "property": "lattice thermal conductivity", "of": {"temperature_K": 300}, "method": {"name": "the phonons' Boltzmann equation with three-phonon, four-phonon and isotope scattering but none by spins, and wave-like tunnelling between branches, on forces from r²SCAN+U", "program": "The DFT code, phono3py 4.13 and FourPhonon 1.3, with our own scripts for the force constants", "known_error": "In our test of r²SCAN near 300 K on 44 crystals that are bonded in three dimensions, it lay typically 13% above single crystals' measured values and 50% above polycrystals', and one in ten was off by a factor of 2. None of those was a metal or a magnet, or held hydrogen."}, "notes": ["The crystal is taken as perfectly ordered, and any mixing of its elements on one kind of site, as in a solid solution, would usually lower the conductivity, and greatly if their masses differ widely.", "The conductivity is a mean over directions, for the perfect lattice as it is at 0 K, whether or not that survives to this temperature.", "The force constants were fitted to the forces in 40 randomly displaced supercells, with Born charges found by perturbation theory with PBEsol+U, on the crystal as relaxed in that, with a U of 3.5 eV on Fe.", "The strongest bonds set the cubic forces' share, which says little of a loosely held atom.", "The carriers' medians are weighted by the heat that each mode carries, and that of the free path needn't be the product of the other two. These medians follow whichever modes still carry the heat, so more scattering can raise them.", "Branches are counted from the lowest at each wavevector.", "The phonons' mesh has 441 wavevectors, and a listed mode's share of the heat is that of all its equivalent wavevectors together. The modes nearest Γ also stand for the longer waves that the mesh misses, so their shares, and those of the lowest frequencies, depend on the mesh.", "Tunnelling between branches is in the conductivity, and is left out of the shares of the heat and of the medians.", "An element's sites are numbered in the order in which the structure lists them.", "The heat capacity and the diffusivity too are the vibrations' alone.", "Wavevectors q are in the reciprocal axes of the conventional cell.", "The remaining notes are on the crystal's structure and ground state.", "In our tests on oxides, the gap in r²SCAN with a U missed measured ones by 0.5 eV on average, and was about as often too wide as too narrow.", "r²SCAN+U can choose the wrong magnetic order, or give one to a crystal that really has none."], "structure": {"cell": {"a": 7.171, "b": 5.888, "c": 7.311, "beta": 115.43}, "sites": [["Ba", "2e", 0.1383, 0.25, 0.3659], ["Ba", "2e", 0.6263, 0.25, 0.8837], ["Fe", "2e", 0.6673, 0.25, 0.3403], ["Sc", "2e", 0.1079, 0.25, 0.8786], ["O", "2a", 0, 0, 0], ["O", "2e", 0.384, 0.25, 0.1695], ["O", "2e", 0.791, 0.25, 0.6225], ["O", "4f", 0.2297, 0.004, 0.7445]], "relaxed_in": "r²SCAN+U (U = 2.5 eV on Fe)", "starting_structure": "a guess, made by putting other elements into another crystal's structure, and relaxing or resizing it with learned potentials"}, "values": {"conductivity_W_per_m_K": 2.9, "conductivity_by_axis_W_per_m_K": {"a": 2.5, "b": 3.6, "c": 2.6}, "principal_conductivities_W_per_m_K": [2.3, 2.7, 3.6], "isotopically_pure_conductivity_W_per_m_K": 2.9, "conductivity_in_100_nm_grains_W_per_m_K": 2.3, "conductivity_by_axis_within_one_100_nm_grain_W_per_m_K": {"a": 2.0, "b": 2.9, "c": 2.0}, "frequency_below_which_heat_is_carried_in_100_nm_grains_cm-1": {"50%": 64, "90%": 313}, "percent_of_heat_by_the_lowest_three_branches_in_100_nm_grains": 53, "lattice_thermal_diffusivity_mm2_per_s": 1.3, "isochoric_heat_capacity_MJ_per_m3_K": 2.23, "heat_carriers": {"median_free_path_nm": 19, "median_speed_km_per_s": 2.7, "median_lifetime_ps": 7.0, "percent_of_heat_capacity_that_carries_half_the_heat": 0.84}, "frequency_below_which_heat_is_carried_cm-1": {"50%": 53, "90%": 279}, "percent_of_heat_by_frequency_cm-1": {"0 to 50": 48, "50 to 100": 24, "100 to 150": 8, "150 to 200": 6, "200 to 250": 3, "250 to 300": 4, "300 to 350": 4, "over 350": 5}, "percent_of_heat_by_branch": {"1": 26, "2": 23, "3": 15, "4": 3, "5": 1, "6": 1, "7 to 54": 31}, "modes_that_carry_the_most_heat": [{"branch": 3, "at": "q = (0, 1/9, 0)", "equivalent_wavevectors": 2, "frequency_cm-1": 38, "speed_km_per_s": 5.8, "lifetime_ps": 21, "percent_of_heat": 3.4}, {"branch": 3, "at": "q = (1/7, 0, −1/7)", "equivalent_wavevectors": 2, "frequency_cm-1": 42, "speed_km_per_s": 5.2, "lifetime_ps": 20, "percent_of_heat": 3.0}, {"branch": 2, "at": "q = (0, 1/9, 0)", "equivalent_wavevectors": 2, "frequency_cm-1": 22, "speed_km_per_s": 3.5, "lifetime_ps": 41, "percent_of_heat": 2.4}, {"branch": 1, "at": "q = (0, 0, 1/7)", "equivalent_wavevectors": 2, "frequency_cm-1": 16, "speed_km_per_s": 2.8, "lifetime_ps": 52, "percent_of_heat": 2.2}, {"branch": 2, "at": "q = (1/7, 1/9, −1/7)", "equivalent_wavevectors": 4, "frequency_cm-1": 33, "speed_km_per_s": 3.1, "lifetime_ps": 25, "percent_of_heat": 2.1}, {"branch": 1, "at": "q = (0, 1/9, 1/7)", "equivalent_wavevectors": 4, "frequency_cm-1": 26, "speed_km_per_s": 3.0, "lifetime_ps": 23, "percent_of_heat": 1.9}, {"branch": 1, "at": "q = (0, 1/9, 0)", "equivalent_wavevectors": 2, "frequency_cm-1": 20, "speed_km_per_s": 3.2, "lifetime_ps": 38, "percent_of_heat": 1.9}, {"branch": 2, "at": "q = (1/7, 0, −1/7)", "equivalent_wavevectors": 2, "frequency_cm-1": 27, "speed_km_per_s": 3.3, "lifetime_ps": 31, "percent_of_heat": 1.8}], "heat_capacity_weighted_anharmonic_linewidth_percent_of_frequency": 3.4, "cubic_forces_at_classical_thermal_displacements_percent_of_harmonic": 17, "four_phonon_percent_of_heat_carrying_phonons_scattering": 9, "tunnelling_percent_of_conductivity": 17}, "ground_state": {"method": "r²SCAN+U", "program": "dft", "energy_above_hull_meV_per_atom": 0, "magnetic_order": "antiferromagnetic"}, "notes_on_the_results": {"notes": ["The direction of the lowest principal value lies 22° from the normal to b and c.", "The forces are those of the antiferromagnetic state that was calculated, at 0 K. Its spins then have less symmetry than the crystal, so the fit averages the force constants over their domains, and misses the harmonic forces by 0.3%. Heat that the spins carry is left out, and so is their scattering of phonons. That scattering would lower the lattice's part, above all where the spins are disordered. In our test at 300 K, MnF₂, MnO and MnTe, and NiO and Fe₂O₃ with a U, came out at 0.7 to 1.4 times their measured conductivities, but Cr₂O₃ at 3.4 times.", "The conductivity would be 9% higher without four-phonon scattering, and 1% lower in the relaxation-time approximation.", "Our own correction for the longest sound waves, which phono3py's mesh samples poorly, gives 12% of the conductivity.", "The grains' walls are taken to scatter every phonon. The conductivity in grains includes 0.48 W/(m K) of tunnelling, which was calculated again with the walls' scattering added to the modes' widths. The values by axis within one grain include tunnelling.", "Tunnelling isn't calculated again for the mean values without four-phonon scattering and with one isotope of each element, but is held at 0.48 W/(m K).", "By the fitted force constants, the lowest optical mode at Γ is 51 cm⁻¹, with 73% of its kinetic energy on Ba (40% on Ba1 and 33% on Ba2) and 21% on O; and the lowest mode of the waves that double the cell, at q = (0, 0, 1/2), is 39 cm⁻¹, moving the atoms mostly along a, with 67% of its kinetic energy on Ba (34% on Ba2 and 33% on Ba1) and 15% on O. Under 40 cm⁻¹ the fit can be off by tens of cm⁻¹, and can hide a weak instability. A mode can be low because its atoms are heavy, so these shares needn't show which atom is held most loosely.", "A separate calculation of its harmonic spectrum, by frozen waves, found no imaginary mode at its own wavevectors."]}, "run_times": {"this_property": ["Drawing of randomly displaced supercells: 3 s on 4 vCPUs (Intel Xeon).", "r²SCAN+U single point, 44 runs (spin-polarised): from 22 s (108 atoms, 2 k-points) to 1.9 min (180 atoms, 4 k-points) on 16 vCPUs (AMD EPYC), summing to 36 min.", "PBEsol+U single point, 2 runs (36 atoms, spin-polarised): 11 s (18 k-points) and 35 s (80 k-points) on 16 vCPUs (AMD EPYC).", "PBEsol+U relaxation (36 atoms, 18 k-points, spin-polarised, 7 steps): 35 s on 16 vCPUs (AMD EPYC).", "PBEsol+U single point with band energies, 3 runs (36 atoms, 80 k-points, spin-polarised): from 36 s (bands at 15 k-points) to 94 s (bands at 107 k-points) on 16 vCPUs (AMD EPYC), summing to 3.0 min.", "PBEsol+U DFPT permittivity and Born charges with their ground state (36 atoms, 36 k-points, further k-points of its own for the field's response, spin-polarised): 2.3 min on 16 vCPUs (AMD EPYC).", "phono3py and FourPhonon, phonon Boltzmann transport with three-phonon scattering and randomly sampled four-phonon processes, after a fit of force constants to given forces (18 atoms, 441 three-phonon q-points): 5.7 min on 16 vCPUs (AMD EPYC).", "Together these used 13 vCPU-hours."]}}